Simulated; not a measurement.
{"formula": "BaSr2WO6", "space_group": "P2_1/c", "property": "phonon spectrum", "method": {"name": "harmonic phonons by finite displacements in r²SCAN", "program": "Our DFT code for the forces and phonopy 4.13 for the interpolation, with our own scripts for the force constants and sums", "known_error": "In our tests of r²SCAN, 11 of 136 crystals with a measured structure had an imaginary mode, and in 7 crystals whose lowest mode was at 20i to 73i cm⁻¹, VASP's lay within 9 cm⁻¹ of it."}, "notes": ["The force constants are from frozen waves at 8 distinct wavevectors, on a superlattice that is at least 11 Å across.", "The LO–TO splitting is from Born charges and ε∞ found by perturbation theory in our DFT code with r²SCAN.", "The zone's boundary is listed only where a wave doubles the cell.", "The dispersion's lines are in the reciprocal axes of the conventional cell, and run from Γ up to the wave that doubles the primitive cell. A point with * is interpolated, which is least sure for the lowest branches, and can make a real mode imaginary. At ζ = 0 the longitudinal modes have their shift for that direction.", "A negative frequency is an imaginary one.", "Wavevectors q are in the reciprocal axes of the conventional cell.", "The values leave out spin–orbit coupling.", "The remaining notes are on the crystal's structure and ground state.", "In a wide-gap oxide of Ti, V, Nb, Ta, Mo or W, the gap in r²SCAN is typically 0 to 15% below the measured edge of absorption, by our tests."], "caution": "Some of these results are doubtful; see the notes after them.", "structure": {"cell": {"a": 5.848, "b": 6.309, "c": 10.252, "beta": 123.88}, "sites": [["Ba", "2a", 0, 0, 0], ["Sr", "4e", 0.2207, 0.0464, 0.733], ["W", "2d", 0.5, 0, 0.5], ["O", "4e", 0.1896, 0.1566, 0.4663], ["O", "4e", 0.262, 0.7477, 0.909], ["O", "4e", 0.4103, 0.0842, 0.295]], "relaxed_in": "r²SCAN", "starting_structure": "a calculated one from the Alexandria database"}, "values": {"has_imaginary_modes": true, "most_imaginary_frequency_cm-1": -74, "most_imaginary_at": "q = (1/2, 0, 0)", "highest_frequency_cm-1": 789, "optical_frequencies_at_gamma_cm-1": [27, 54, 60, 76, 79, 81, 90, 100, 111, 115, 124, 124, 130, 137, 137, 144, 151, 152, 156, 162, 168, 183, 187, 201, 214, 217, 222, 237, 254, 255, 268, 274, 300, 304, 311, 315, 366, 383, 406, 407, 419, 431, 440, 446, 465, 487, 497, 507, 531, 535, 538, 563, 564, 570, 629, 784, 785], "frequencies_at_zone_boundary_cm-1": {"q = (1/2, 0, 0)": [-74, 21, 33, 60, 69, 74, 75, 80, 90, 90, 91, 101, 112, 124, 130, 135, 139, 143, 153, 154, 155, 158, 167, 169, 174, 183, 186, 207, 216, 241, 242, 244, 272, 272, 277, 303, 330, 336, 354, 356, 403, 411, 414, 418, 424, 434, 458, 469, 506, 520, 528, 530, 538, 540, 562, 572, 666, 676, 783, 783], "q = (0, 1/2, 1/2)": [-45, -45, 60, 60, 68, 68, 69, 69, 89, 89, 106, 106, 123, 123, 130, 130, 145, 145, 150, 150, 160, 160, 161, 161, 176, 176, 207, 207, 218, 218, 232, 232, 282, 282, 300, 300, 326, 326, 345, 345, 406, 406, 419, 419, 431, 431, 451, 451, 505, 505, 544, 544, 556, 556, 569, 569, 658, 658, 782, 782], "q = (1/2, 1/2, 0)": [-29, -29, 56, 56, 70, 70, 83, 83, 90, 90, 96, 96, 104, 104, 123, 123, 128, 128, 148, 148, 160, 160, 166, 166, 180, 180, 201, 201, 227, 227, 242, 242, 282, 282, 288, 288, 335, 335, 370, 370, 391, 391, 422, 422, 425, 425, 455, 455, 502, 502, 525, 525, 563, 563, 579, 579, 629, 629, 786, 786], "q = (0, 1/2, 0)": [25, 25, 52, 52, 72, 72, 84, 84, 93, 93, 96, 96, 122, 122, 131, 131, 135, 135, 138, 138, 151, 151, 164, 164, 184, 184, 206, 206, 219, 219, 231, 231, 279, 279, 301, 301, 334, 334, 346, 346, 409, 409, 412, 412, 439, 439, 447, 447, 507, 507, 537, 537, 561, 561, 570, 570, 652, 652, 782, 782], "q = (1/2, 0, 1/2)": [29, 29, 44, 44, 62, 62, 75, 75, 93, 93, 101, 101, 114, 114, 128, 128, 140, 140, 150, 150, 154, 154, 171, 171, 183, 183, 196, 196, 225, 225, 250, 250, 272, 272, 276, 276, 343, 343, 354, 354, 406, 406, 414, 414, 440, 440, 454, 454, 513, 513, 529, 529, 540, 540, 566, 566, 666, 666, 784, 784], "q = (0, 0, 1/2)": [37, 37, 44, 44, 52, 52, 68, 68, 86, 86, 110, 110, 113, 113, 131, 131, 138, 138, 144, 144, 154, 154, 174, 174, 183, 183, 207, 207, 220, 220, 242, 242, 272, 272, 296, 296, 310, 310, 364, 364, 403, 403, 419, 419, 441, 441, 451, 451, 498, 498, 533, 533, 540, 540, 572, 572, 652, 652, 784, 784], "q = (1/2, 1/2, 1/2)": [39, 39, 50, 50, 77, 77, 77, 77, 86, 86, 96, 96, 114, 114, 121, 121, 131, 131, 137, 137, 154, 154, 164, 164, 179, 179, 206, 206, 219, 219, 245, 245, 272, 272, 285, 285, 333, 333, 356, 356, 408, 408, 421, 421, 426, 426, 457, 457, 497, 497, 518, 518, 568, 568, 578, 578, 627, 627, 787, 787]}, "dispersion_cm-1": {"(ζ, 0, 0)": {"ζ = 0": [0, 0, 0, 27, 56, 60, 76, 79, 84, 94, 100, 111, 116, 124, 124, 131, 137, 137, 143, 151, 156, 162, 168, 169, 183, 195, 201, 214, 217, 225, 237, 254, 255, 272, 274, 300, 304, 312, 366, 380, 406, 407, 419, 431, 431, 440, 446, 465, 487, 507, 509, 531, 535, 563, 564, 570, 629, 685, 785, 785], "ζ = 1/4*": [-31, 29, 31, 47, 56, 70, 76, 86, 87, 89, 97, 105, 112, 114, 128, 129, 133, 147, 148, 151, 151, 158, 165, 179, 180, 190, 193, 206, 224, 225, 242, 248, 265, 278, 282, 295, 322, 326, 361, 363, 390, 407, 418, 425, 436, 441, 452, 461, 504, 505, 514, 533, 540, 550, 564, 574, 649, 680, 782, 785], "ζ = 1/2": [-74, 21, 33, 60, 69, 74, 75, 80, 90, 90, 91, 101, 112, 124, 130, 135, 139, 143, 153, 154, 155, 158, 167, 169, 174, 183, 186, 207, 216, 241, 242, 244, 272, 272, 277, 303, 330, 336, 354, 356, 403, 411, 414, 418, 424, 434, 458, 469, 506, 520, 528, 530, 538, 540, 562, 572, 666, 676, 783, 783]}, "(0, ζ, 0)": {"ζ = 0": [0, 0, 0, 40, 54, 62, 76, 79, 81, 90, 100, 111, 115, 124, 130, 131, 137, 137, 144, 151, 152, 158, 168, 176, 183, 187, 202, 214, 217, 222, 237, 254, 256, 268, 277, 300, 311, 315, 340, 383, 404, 407, 419, 419, 431, 440, 446, 465, 497, 507, 530, 531, 538, 563, 564, 570, 629, 677, 785, 785], "ζ = 1/4*": [23, 34, 36, 54, 60, 67, 77, 85, 88, 90, 103, 104, 119, 120, 121, 128, 130, 142, 144, 146, 153, 156, 164, 172, 180, 184, 206, 211, 214, 225, 232, 242, 268, 276, 288, 305, 316, 324, 340, 380, 390, 412, 416, 419, 437, 439, 441, 458, 501, 517, 521, 540, 546, 562, 571, 572, 631, 672, 784, 784], "ζ = 1/2": [25, 25, 52, 52, 72, 72, 84, 84, 93, 93, 96, 96, 122, 122, 131, 131, 135, 135, 138, 138, 151, 151, 164, 164, 184, 184, 206, 206, 219, 219, 231, 231, 279, 279, 301, 301, 334, 334, 346, 346, 409, 409, 412, 412, 439, 439, 447, 447, 507, 507, 537, 537, 561, 561, 570, 570, 652, 652, 782, 782]}, "(0, 0, ζ)": {"ζ = 0": [0, 0, 0, 27, 60, 66, 76, 79, 86, 90, 100, 111, 122, 124, 124, 137, 137, 142, 143, 151, 156, 162, 165, 168, 183, 188, 201, 214, 217, 227, 237, 254, 255, 270, 274, 303, 304, 311, 366, 373, 406, 407, 417, 419, 431, 440, 446, 465, 487, 501, 531, 535, 535, 563, 564, 570, 629, 667, 785, 785], "ζ = 1/4*": [21, 27, 29, 44, 56, 59, 71, 71, 81, 95, 98, 113, 114, 124, 131, 131, 137, 139, 142, 146, 153, 162, 169, 174, 180, 187, 203, 211, 217, 225, 238, 248, 264, 273, 281, 303, 306, 312, 365, 369, 403, 405, 419, 419, 437, 440, 444, 461, 490, 501, 528, 537, 540, 548, 570, 572, 637, 664, 784, 785], "ζ = 1/2": [37, 37, 44, 44, 52, 52, 68, 68, 86, 86, 110, 110, 113, 113, 131, 131, 138, 138, 144, 144, 154, 154, 174, 174, 183, 183, 207, 207, 220, 220, 242, 242, 272, 272, 296, 296, 310, 310, 364, 364, 403, 403, 419, 419, 441, 441, 451, 451, 498, 498, 533, 533, 540, 540, 572, 572, 652, 652, 784, 784]}}, "density_of_states": {"bin_width_cm-1": 40, "percent_of_modes": [3, 8, 11, 13, 8, 7, 5, 5, 5, 3, 8, 4, 4, 5, 4, 1, 2, 0, 0, 3], "percent_imaginary": 1.3}, "mean_frequency_cm-1": null, "zero_point_energy_meV_per_atom": null, "vibrational_entropy_J_per_K_mol_atoms": null, "isochoric_heat_capacity_J_per_K_mol_atoms": null}, "ground_state": {"method": "r²SCAN", "program": "our DFT code", "energy_above_hull_meV_per_atom": 77, "magnetic_order": "none"}, "notes_on_the_results": {"notes": ["There are imaginary modes at 3 of the 8 wavevectors that were calculated. The lowest calculated mode is 74i cm⁻¹ at q = (1/2, 0, 0). It has 48% of its kinetic energy on Ba, 38% on O and 14% on Sr. O moves furthest. So the crystal would distort at 0 K, unless zero-point motion prevents it. Heat can make such a structure stable, which harmonic phonons can't show.", "The optical frequencies at Γ are without the shift of the longitudinal modes, which takes none above the highest.", "The sums over the modes don't count as values, since they need every mode to be real. With every imaginary mode, which is 1.3% of all, taken as a real one of the same size, the sums over the zone give a mean frequency of 289 cm⁻¹, a zero-point energy of 53.7 meV per atom, and at 298 K an entropy of 26.3 and a heat capacity of 20.5 J/(K·mol of atoms). The lowest gap in the spectrum runs from 469 to 487 cm⁻¹."]}, "run_times": {"this_property": ["Our DFT code, r²SCAN single point (20 atoms, 64 k-points): 39 s on 4 vCPUs (Intel Xeon).", "Our DFT code, r²SCAN single point, 144 runs: from 8 s (20 atoms, 64 k-points) to 48 s (40 atoms, 32 k-points) on 16 vCPUs, summing to 63 min.", "Our DFT code, r²SCAN DFPT permittivity and Born charges with their ground state (20 atoms, 36 k-points, further k-points of its own for the field's response): 14 s on 16 vCPUs (Intel Xeon).", "phonopy, phonon spectrum and thermal properties from given force constants (20 atoms): 5 s on 4 vCPUs (AMD EPYC).", "phonopy, phonon density of states from given force constants (20 atoms): 2 s on 4 vCPUs (AMD EPYC).", "phonopy, phonon dispersion from given force constants (20 atoms): 1 s on 4 vCPUs (AMD EPYC).", "Together these used 17 vCPU-hours."]}}